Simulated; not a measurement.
{"step": "Ti(NH)I2* → TiNI2* + H*", "face": "TiN(100)", "about": "Part of a network of reactions for the thermal atomic layer deposition of TiN on itself. The slab was cut from the crystal at rev-vdW-DF2's lattice (a = 4.230 Å), and is 6.4 Å thick, with its lowest 50% of atoms held and N and Ti outermost. In rev-vdW-DF2 it had the lowest surface energy of 6 endings with the film's own formula, of 6 low-index faces that aren't polar, each in its smallest cell. In rev-vdW-DF2's tests of this slab with Cl, CO and an adatom, a finer k-mesh than the energies' moved an energy of adsorption by up to 0.03 eV (1.4%), a wider cell (where the site was the same) by 0.010 eV (0.5%), and more held layers by 0.12 eV (6.2%), where the percentages are of those energies' mean size. Its low work function can bring the program's warning of density in the vacuum, but 7.5 Å more vacuum moved the energies of NH₃, NH₂ and Br by under 0.001 eV (0.1% of their binding). Vibrations are taken on a rigid slab, so by the reduced mass the stretch of a bond to one of its N, other than H's, can be a quarter or more too low.", "method": "Plane-wave PAW DFT in our DFT code. rev-vdW-DF2 made the structures and vibrations, from starts that learned potentials proposed, and r²SCAN+rVV10, optB88-vdW and RPBE are single points on those structures. optB88-vdW is close kin to rev-vdW-DF2, so their agreement shows little, and RPBE has no dispersion, so it binds large fragments too weakly. A star marks what is adsorbed. Each fragment is alone in its cell on a clean face, where a film that grows is crowded and rough. Energies are electronic, with no zero-point energy unless they say so. The slab is Ti48N48, with its lowest 48 atoms held, in a cell of 1.07 nm² by 22.5 Å, with a dipole correction. Its k-mesh is 2×2 shifted for structures and 3×3 for energies, which are extrapolated from a Gaussian smearing of 0.2 eV. Each energy had a search for lower electronic states. rev-vdW-DF2's also tested for a magnet, and the other methods have spin only where it found one. Wavenumbers are with the slab held still, so by the reduced mass the stretch of a bond to one of its atoms is too low, by up to about half where that atom is much the lighter. Reactants and products are each at their lowest found, and apart, from runs that aren't among those timed here. Atoms count as bonded within 1.22 times the sum of their covalent radii plus 0.1 Å, and hollows of different stacking aren't told apart.", "search": "The learned potential PET-MAD began 18 scans and 40 guesses with the bonds half made, and refined the lowest, which it also tried at 24 other places. Another learned potential climbed from 32 copies of the lowest tops. DFT tried 2 of the lowest paths, and a lower one may exist. Moves between sites and conformers are taken to be faster than the step. One calculator jumped between all these structures, which is the likely cause of any warning on its trajectory's energy.", "known_errors": ["Against 15 barriers of small molecules on Ru, Rh, Ir and NiAl, derived from measurements (three are those of functionals that match molecular beams, one of them RPBE), the mean absolute error was 0.41 eV (46% of the mean size) in rev-vdW-DF2, 0.50 (55%) in r²SCAN+rVV10, 0.35 (39%) in optB88-vdW and 0.16 (18%) in RPBE. On average rev-vdW-DF2 put the 7 from the gas 0.56 eV (77%) too low, the 5 splittings on the surface 0.29 eV (31%) too low and the 3 recombinations 0.28 eV (22%) too high. In rev-vdW-DF2, 29 differences between them of over 0.2 eV (0.87 on average) were 58% off, and 86% had the right sign. So rev-vdW-DF2 missed our pass mark (0.2 eV and 25%, with differences under 50% off and 85% right in sign). RPBE met it. Trends between faces are barely tested. No measured case had a halogen, a precursor or a large ligand, or was on Mo or a silicide.", "In all 26 whole reactions that were checked against tabulated enthalpies (of metal halides, carbonyls and RuO₄), all four methods put the way from the gaseous precursor to the film too far uphill, by a mean 1.6 to 1.9 eV a molecule (47% to 57% of the mean size). Their spread doesn't show this error, and how it's shared among the steps is unknown.", "A random 162 steps were searched again on PET-MAD alone, about three times as hard and from another seed. In rev-vdW-DF2 its top was over 0.1 eV lower (about 14% of a typical barrier) in 24, and that much higher in 11. Only 10 of the lower ones were converged saddles that lead to the products, and those were at most 0.5 eV lower.", "As a test of the program alone, VASP made r²SCAN+rVV10 single points on the same structures for 1099 steps of smaller fragments without spin. Its barriers differed from our DFT code's by a mean 0.004 eV (0.6% of their mean size), and by at most 0.03."], "outcome": "The top is a saddle that was converged on DFT's forces, with a negative curvature along its mode. DFT relaxations from its two sides gave the structures before and after it. Those could stop at 0.05 eV/Å, so either may be a shelf and no true minimum.", "top_above_the_reactants_eV": {"rev-vdW-DF2": 1.23, "r²SCAN+rVV10": 1.25, "optB88-vdW": 1.29, "RPBE": 1.31, "range": "0.08 eV, 6% of their mean size (0.06 eV without RPBE)"}, "reaction_energy_eV": {"rev-vdW-DF2": 0.75, "r²SCAN+rVV10": 0.59, "optB88-vdW": 0.65, "RPBE": 0.7, "range": "0.16 eV, 24% of their mean size (0.16 eV without RPBE)", "signs": "agree"}, "rates": {"about": "By transition-state theory, at kT/h over the highest in free energy of the top and the two sides, with no tunnelling, diffusion or count of equivalent paths. Where two fragments meet, a constant is per site, and is to be multiplied by both coverages. The adsorbate's atoms vibrate harmonically on a rigid slab, with imaginary modes and those under 50 cm⁻¹ raised to that, which understates the entropy of what is loosely bound.", "°C": [200, 300, 400], "forward": {"rev-vdW-DF2_zero_point_change_to_the_top_eV": -0.11, "rev-vdW-DF2_prefactor_over_the_top_at_300_°C_per_s": "2.5e+12", "log10_rate_constant_per_s": {"rev-vdW-DF2": [0.5, 2.5, 4.0], "r²SCAN+rVV10": [0.2, 2.3, 3.8], "optB88-vdW": [-0.2, 2.0, 3.5], "RPBE": [-0.5, 1.8, 3.4], "range": [1.0, 0.7, 0.6], "range_without_RPBE": [0.7, 0.5, 0.5]}}, "backward": {"rev-vdW-DF2_zero_point_change_to_the_top_eV": -0.01, "rev-vdW-DF2_prefactor_over_the_top_at_300_°C_per_s": "5.5e+12", "log10_rate_constant_per_s": {"rev-vdW-DF2": [7.8, 8.6, 9.3], "r²SCAN+rVV10": [5.7, 7.0, 7.8], "optB88-vdW": [6.0, 7.2, 8.0], "RPBE": [6.3, 7.4, 8.2], "range": [2.1, 1.6, 1.5], "range_without_RPBE": [2.1, 1.6, 1.5]}}}, "in_rev-vdW-DF2": {"apart": {"Ti(NH)I2*": "Ti to 1 N and 4 Ti; I to 1 Ti (×2); N to 1 Ti", "TiNI2*": "Ti to 1 N and 4 Ti; I to 1 Ti (×2); N to 1 Ti", "H*": "H to 1 Ti"}, "along_the_path": {"before": {"eV_against_the_top_on_the_structures_mesh": -1.21, "parting_N4–H5_Å": 1.02, "bonded": "Ti to 1 N and 4 Ti; I to 1 Ti (×2); N to 1 Ti"}, "top": {"eV_against_the_top_on_the_structures_mesh": 0.0, "parting_N4–H5_Å": 1.36, "bonded": "Ti to 1 N and 4 Ti; I to 1 Ti (×2); N to 1 Ti; H to 1 N and 1 Ti"}, "after": {"eV_against_the_top_on_the_structures_mesh": -0.31, "parting_N4–H5_Å": 2.08, "bonded": "Ti to 1 N and 4 Ti; I to 1 Ti (×2); N to 1 Ti; H to 1 N"}}, "at_the_top": {"bonds_to_the_slab_Å": {"Ti1–N(s)": [1.99], "Ti1–Ti(s)": [2.82, 3.05, 3.15, 3.34], "I2–Ti(s)": [3.1], "I3–Ti(s)": [3.01], "N4–Ti(s)": [2.01], "H5–N(s)": [1.3], "H5–Ti(s)": [2.04]}, "own_bonds_Å": {"Ti1–I2": 2.7, "Ti1–I3": 2.71, "Ti1–N4": 1.74}, "bader_charge_e": -0.38, "bader_charges_e": {"Ti1": 1.6, "I2": -0.58, "I3": -0.58, "N4": -1.23, "H5": 0.42}, "work_function_eV": {"clean": 3.17, "with_it": 4.25}, "d_band_centre_of_the_bonded_atoms_when_clean_eV": 0.79, "largest_move_of_a_slab_atom_Å": 0.24, "wavenumbers_cm-1": "1416i 31 37 56 66 76 110 189 277 303 349 504 819 942 1341", "structure_Å": "Ti1 0.00 0.00 2.07; I2 -2.50 0.50 2.96; I3 2.38 0.93 2.95; N4 0.02 -1.74 1.93; H5 -1.06 -2.06 1.16; Ti(s) -0.39 2.48 -0.15; Ti(s) 2.18 0.79 -0.05; Ti(s) -2.16 -0.02 -0.08; Ti(s) 0.61 -1.83 0.01; N(s) 0.03 0.34 0.11; N(s) -1.69 -2.20 0.04"}}, "run_times": ["a search for a fragment's poses with the learned potential PET-MAD (101 atoms): 468 s on 16 vCPUs (AMD EPYC).", "a search for a step's saddles with the learned potential PET-MAD (101 atoms): 463 s on 16 vCPUs (AMD EPYC).", "rev-vdW-DF2 search for a saddle and its ends in our DFT code, with the learned potential PET-MAD choosing the steps (101 atoms): 570 s on 16 vCPUs (AMD EPYC).", "rev-vdW-DF2 relaxation of a slab in our DFT code (96 atoms): 72 s on 16 vCPUs (Intel Xeon).", "rev-vdW-DF2 single point on a slab in our DFT code, with a search for lower electronic states, 3 runs (96 to 101 atoms): 50 to 389 s each on 16 vCPUs (AMD EPYC, Intel Xeon).", "r²SCAN+rVV10 single point on a slab in our DFT code, with a search for lower electronic states, 2 runs (96 to 101 atoms): 131 to 148 s each on 16 vCPUs (AMD EPYC).", "optB88-vdW single point on a slab in our DFT code, with a search for lower electronic states, 2 runs (96 to 101 atoms): 61 to 105 s each on 16 vCPUs (AMD EPYC, Intel Xeon).", "RPBE single point on a slab in our DFT code, with a search for lower electronic states, 2 runs (96 to 101 atoms): 47 to 50 s each on 16 vCPUs (AMD EPYC, Intel Xeon).", "searches for saddles and their ends with a learned potential, and not DFT (101 atoms): 12 s on one shared H100.", "rev-vdW-DF2 force constants of an adsorbate by finite differences in our DFT code (101 atoms): 767 s on 16 vCPUs (Intel Xeon)."]}